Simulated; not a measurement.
{"property": "charge levels of a point defect", "host": "zinc-blende GaSb", "formula": "GaSb", "space_group": "F-43m", "defect": "Te on a site of Sb", "symbol": "Te_Sb", "method": "The defects' values and the gaps are calculated by DFT, and not measured. The main ones are the hybrid HSE06's, with r²SCAN's beside them where those were obtained. The program is the DFT code, a plane-wave PAW code, at 420 eV, with one mean-value k-point in each supercell. In every functional the cell is held at r²SCAN's lattice, and the host's sites and the distances between them are r²SCAN's. At each charge r²SCAN relaxed many starts in the small cell (sites, bonds made or broken, spins and random moves), and the best of those in the main cell. HSE06 then relaxed the best few at the charges that might be stable, with further starts where a carrier might settle on one atom. In the main cell the lowest states' energies add r²SCAN's change from that k-point to a 2×2×2 mesh. Charged cells have Kumagai and Oba's correction (Phys. Rev. B 89, 195205), by our own code, with the static permittivity. Band edges are the perfect crystal's in the same functional, a hybrid's from a coarse mesh plus r²SCAN's change to a fine one, and they aren't shifted to the measured gap. As a check of the size, r²SCAN's lowest structures were relaxed again in the large cell. There is no spin–orbit coupling, dispersion term or vibrational energy. Each run's spin is collinear and fixed. Open shells with no net spin were tried only on dangling bonds in a covalent crystal, or where some moments had turned over by themselves. Holes on separate anions were mostly tried only with parallel spins, so their net spin is undecided.", "known_error": "Against 60 measured levels of pairs, most of them in Si and none a deep one in an oxide, this method's HSE06 missed by 0.09 eV on average and by at most 0.42, so close levels or spins may be in the wrong order, and 14 of the 60 came out metastable or at or beyond a band's edge. Against 18 measured binding energies HSE06 missed by 0.21 eV on average and by at most 0.74, nearly always binding too strongly. Other functionals' values weren't checked against measurements. Levels in wide-gap oxides and nitrides are probably less sure, since they move with the share of exact exchange. The large cell moved about 95% of r²SCAN's levels and bindings by 0.09 eV or less, though it tends to move a layered host's further. Searching 61 defects again, with three times the random moves, found a lower state in HSE06 for 5 of them, by 0.2 to 0.5 eV, and at 7 of 183 stable charges.", "definitions": "Each charge has the lowest sites, shape and spin that were found for it, so a level may join states on unlike sites. Levels are thermodynamic. Stable charges, structures and unlabelled values are HSE06's. A level at or just beyond an edge is of a localised state, and may lie inside the real gap, above all where HSE06's is too narrow. Another functional's values are for the same charges, from its own valence band, and may lie outside its own gap. They're left out where no such state was obtained in it, or its lowest isn't counted. A state isn't counted if a carrier has over 30% of its weight spread on the far half of the atoms, so shallow, hydrogen-like levels are missing, and such a donor or acceptor shows as charged across the gap. Nor is one in which the host breaks down at an extreme charge, by joining its anions with more holes than the parts bring or by further atoms leaving their sites, though most that have a milder charge's shape do count, as do most pairs with v_O at +2. Such states weren't searched in full. A state's energy is its cell's less the perfect cell's, with its electrons exchanged at the valence band's top and no reservoir for its atoms. Its nearest atoms are in Å from its middle. An atom's moment is the spin in its share of the cell, which can be a neighbour's dangling bond's. A small v is a vacancy.", "notes_with_values_in_HSE06_unless_they_name_another_method": [], "band_gap_eV": {"HSE06": 0.76, "r2SCAN": 0.41}, "stable_charges_in_HSE06": [1], "charge_transition_levels": [], "states": [{"method": "HSE06, with r²SCAN's change to the finer mesh in its energy", "charge": 1, "stable_for_fermi_levels_eV": [0.0, 0.76], "net_spin_μB": 0, "structure": "One Te lies on a 4-fold site of Sb, with 4 Ga at 2.76 Å.", "energy_eV": {"HSE06": -496.016}, "of_which_Kumagai_Oba_correction_eV": 0.072, "nearest_atoms": ["Te 0.00 0.00 0.00", "Ga 1.59 -1.59 1.59", "Ga -1.60 -1.59 -1.60", "Ga 1.59 1.60 -1.60", "Ga -1.60 1.60 1.59"]}], "search": {"charges_tried": [-1, 0, 1, 2, 3], "r2SCAN_relaxations_in_the_small_cell": 208, "r2SCAN_relaxations_in_the_main_cell": 9, "HSE06_relaxations": 1}, "host_crystal": {"lattice": "relaxed in r²SCAN", "primitive_cell_Å": ["3.0663 -3.0663 0.0000", "-3.0662 0.0000 -3.0659", "3.0663 3.0663 0.0000"], "atoms_Å": ["Ga 3.0663 3.0663 0.0000", "Sb 1.5332 -1.5332 -1.5330"], "static_permittivity_in_r2SCAN_xx_yy_zz": [16.8, 16.8, 16.8], "supercells": {"small": {"atoms": 64, "nearest_image_Å": 12.3}, "main": {"atoms": 216, "nearest_image_Å": 18.4, "matrix": [[3, 6, 3], [3, 0, 3], [3, 0, -3]], "k_point": [0.23, -0.23, -0.25]}, "large": {"atoms": 384, "nearest_image_Å": 24.5}}}, "run_times": ["search of many r²SCAN relaxations, four at a time, in the small cell, 5 runs (64 atoms): 558 to 2,766 s each on 16 vCPUs (AMD EPYC).", "r²SCAN relaxation, in the main cell, 10 runs: 6 to 24 s each on one H100.", "HSE06 band edges, in the primitive cell (2 atoms): 10 s on 32 vCPUs (AMD EPYC).", "r²SCAN band edges, in the primitive cell, 2 runs (2 atoms): 6 to 26 s each on 32 vCPUs (AMD EPYC).", "HSE06 relaxation, in the main cell, 2 runs: 19 to 22 s each on one H100.", "r²SCAN single point, in the main cell on 2×2×2 k-points, 5 runs: 12 to 14 s each on one H100.", "r²SCAN single point, in the main cell: 5 s on one H100.", "r²SCAN relaxation, in the large cell, 2 runs: 14 to 16 s each on one H100."]}